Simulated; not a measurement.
{"formula": "GaAlP2S8", "space_group": "P222", "property": "Seebeck coefficient against doping and temperature", "of": {"carriers": "holes"}, "method": {"name": "Boltzmann equation at a constant relaxation time, on HSE06's bands with spin–orbit coupling, as our own script fitted them to its levels and r²SCAN's", "program": "The DFT code and BoltzTraP2 26.3.1", "known_error": "In our only tests with gaps over 1 eV in r²SCAN, on three oxides and TiCoSb, whose gaps reach 2.2 eV, it fell short of all 14 measured coefficients, typically by a third. Our checks add no k-points between the lines that a note describes, so a value can occasionally be off by several times what they show, above all where many bands cross near an edge, as in a supercell."}, "notes": ["Each mass is that of one parabolic band with as many holes and the same conductivity or Seebeck coefficient.", "The values without an axis are for grains of all orientations side by side.", "While one sign of carrier conducts, the coefficient depends on how the relaxation time changes with energy, and not on its length. The second set of values has scattering in proportion to the density of states, which in doped crystals missed measurements by more, nearly always falling short, and sometimes had the wrong sign.", "The highest power factor is sought among the dopings of 10¹⁷ to 10²¹ per cm³ that give the coefficient the carriers' own sign, and leave the Fermi level within 0.5 eV of the gap.", "Doping only moves the Fermi level in the static crystal's bands, which is crude at 10²¹ per cm³. Phonon drag and polarons are left out, and whether the crystal can be so doped or so heated isn't calculated.", "The remaining notes are on the crystal's structure and ground state.", "The gap in r²SCAN+rVV10 is typically 20 to 30% too narrow, by our tests."], "caution": "The crystal's structure or ground state is in some doubt; see the notes after the results.", "values": {"net_doping_per_cm3": [1e+18, 1e+19, 1e+20, 1e+21], "seebeck_coefficient_microvolt_per_K": {"300 K": [578, 381, 196, 67], "600 K": [680, 482, 288, 116], "900 K": [729, 531, 334, 146]}, "seebeck_coefficient_with_scattering_by_density_of_states_microvolt_per_K": {"300 K": [510, 313, 130, 24], "600 K": [611, 413, 220, 69], "900 K": [671, 473, 278, 104]}, "seebeck_coefficient_by_axis_microvolt_per_K": {"a": {"300 K": [592, 395, 212, 79], "600 K": [695, 497, 302, 122], "900 K": [736, 538, 340, 146]}, "b": {"300 K": [572, 375, 187, 37], "600 K": [666, 468, 274, 114], "900 K": [730, 531, 336, 161]}, "c": {"300 K": [537, 339, 145, -30], "600 K": [605, 407, 209, 28], "900 K": [659, 461, 264, 92]}}, "conductivity_over_relaxation_time_1e18_per_ohm_m_s": {"300 K": [0.014, 0.14, 1.3, 8.8], "600 K": [0.01, 0.1, 0.99, 7.8], "900 K": [0.0081, 0.081, 0.8, 6.7]}, "conductivity_over_relaxation_time_by_axis_1e18_per_ohm_m_s": {"a": {"300 K": [0.026, 0.26, 2.5, 21], "600 K": [0.022, 0.22, 2.1, 19], "900 K": [0.018, 0.18, 1.8, 16]}, "b": {"300 K": [0.0085, 0.084, 0.78, 4.1], "600 K": [0.0056, 0.056, 0.53, 3.7], "900 K": [0.0043, 0.043, 0.42, 3.4]}, "c": {"300 K": [0.0075, 0.073, 0.62, 1.3], "600 K": [0.0034, 0.033, 0.3, 1.1], "900 K": [0.0019, 0.019, 0.17, 0.94]}}, "fermi_level_below_the_valence_band_top_eV": {"300 K": [-0.11, -0.05, 0.02, 0.14], "600 K": [-0.29, -0.17, -0.04, 0.12], "900 K": [-0.49, -0.31, -0.13, 0.08]}, "conductivity_mass_in_electron_masses": {"300 K": [2.0, 2.0, 2.2, 3.2], "600 K": [2.7, 2.7, 2.8, 3.6], "900 K": [3.5, 3.5, 3.5, 4.2]}, "seebeck_mass_in_electron_masses": {"300 K": [1.9, 1.9, 2.0, 2.3], "600 K": [2.1, 2.1, 2.1, 2.2], "900 K": [2.1, 2.1, 2.1, 2.0]}, "highest_power_factor_over_relaxation_time_1e10_W_per_m_K2_s": {"300 K": 5.5, "600 K": 12, "900 K": 15}, "doping_at_that_power_factor_per_cm3": {"300 K": 2e+20, "600 K": 5e+20, "900 K": 7e+20}, "seebeck_coefficient_at_that_power_factor_microvolt_per_K": {"300 K": 140, "600 K": 164, "900 K": 179}, "gap_of_these_bands_eV": 3.71}, "structure": {"cell": {"a": 5.649, "b": 5.728, "c": 9.343}, "sites": [["Ga", "1a", 0, 0, 0], ["Al", "1f", 0.5, 0, 0.5], ["P", "1c", 0, 0.5, 0], ["P", "1d", 0, 0, 0.5], ["S", "4u", 0.2128, 0.2781, 0.1168], ["S", "4u", 0.2252, 0.2051, 0.6199]], "relaxed_in": "r²SCAN+rVV10", "starting_structure": "a calculated one, made by putting other elements into a structure from the Materials Project or the Crystallography Open Database and relaxing it with the learned potential PET-OMat"}, "ground_state": {"method": "r²SCAN+rVV10", "program": "dft", "energy_above_hull_meV_per_atom": 38, "magnetic_order": "none"}, "notes_on_the_results": {"notes": ["The bands are r²SCAN's, corrected by a fit to HSE06's own levels at 50 k-points. Near the edges the fit misses a point that is left out of it by about 6 meV, on average.", "The bands have a gap of 3.71 eV, against a gap of 2.92 eV in r²SCAN with spin–orbit coupling.", "Within 0.3 eV of their top, the valence bands have maxima at the zone-boundary point k = (0.5, 0, 0) (one valley) and at the zone-boundary point k = (0, 0.5, 0) (one valley, 0.19 eV lower). Here k is in the reciprocal axes of the conventional cell. Valleys with a barrier of under 15 meV between them count as one. Where two bands cross, the interpolation can make the crossing look like a valley.", "The sums count the calculated bands' states within 1.2 eV of the band edges, with BoltzTraP2's limit on the Fermi function's argument (fd._FD_XMAX) set to 60. For the second set, our script finds the mean squared velocity at each energy in bins of 0.005 meV, on up to eight randomly shifted k-meshes.", "BoltzTraP2 interpolated the bands from 389 k-points that symmetry leaves distinct, and misses further points near the edges by about 1 meV. The crystal's lattice planes lie up to 9.3 Å apart, so each k-point near a band edge was put on a line of 12 across the zone, at right angles to those planes. As a check, the sums were repeated with lines of half as many, and with a Fourier series that is smoother from one line to the next, each time with other random shifts. That changes the given tables of Seebeck coefficients and conductivities by 1% or less, with a coefficient's size taken as at least 86 μV/K and at most 500.", "The remaining notes are on the crystal's structure and ground state.", "The crystal's relaxation moved far from the starting structure."]}, "run_times": {"this_property": ["r²SCAN single point, 2 runs (12 atoms): 11 s (36 k-points) and 16 s (120 k-points) on 4 vCPUs (AMD EPYC).", "r²SCAN single point with band energies (12 atoms, 36 k-points, bands at 74 k-points): 11 s on 16 vCPUs (AMD EPYC).", "r²SCAN single point with band energies (12 atoms, 36 k-points, bands at 18 k-points): 13 s on 4 vCPUs (AMD EPYC).", "r²SCAN+SOC single point with band energies, 6 runs (12 atoms, 36 k-points): from 10 s (bands at 9 k-points) to 34 s (bands at 143 k-points) on 16 vCPUs (AMD EPYC), summing to 92 s.", "Gaussian-process model of a hybrid's correction to the bands, 3 runs: 2 to 3 s each on 4 vCPUs (AMD EPYC), summing to 7 s.", "HSE06+SOC single point with band energies, 2 runs (12 atoms, 18 k-points, light settings): 91 s (bands at 19 k-points) and 2.3 min (bands at 23 k-points) on 16 vCPUs (AMD EPYC).", "r²SCAN+SOC single point with band energies, 2 runs (12 atoms, 36 k-points, bands at 120 k-points): 54 s to 1.9 min each on 16 vCPUs (Intel Xeon).", "BoltzTraP2, band interpolation and Boltzmann transport, 3 runs (12 atoms, 26 bands): from 45 s to 49 s (both of those: 389 irreducible k-points) on 4 vCPUs (Intel Xeon), summing to 2.4 min.", "BoltzTraP2, band interpolation and search for valleys (12 atoms, 26 bands, 155 irreducible k-points): 4 s on 4 vCPUs (Intel Xeon).", "Together these used 2.4 vCPU-hours."]}}